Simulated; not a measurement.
{"material": "Os on InP(001)", "family": "semiconductors under one contact", "design": {"semiconductor": "InP", "face": "(001)", "contact": "Os"}, "name": "Os on InP(001)", "semiconductor": "InP", "semiconductor_face": "(001)", "contact": "Os", "contact_structure": "hcp", "contact_space_group": "P6_3/mmc", "spin": "none, so any magnetic order is left out", "terminating_element": null, "segregated_element": null, "method": "Periodic cells of alternating semiconductor and contact, each with two interfaces and its own orientation of the contact, which takes the strain. The learned potential PET-MAD chose each cell's endings and arrangement. Our DFT code then relaxed all but the semiconductor's middle in r²SCAN (PAW, 480 eV). A barrier joins r²SCAN's Fermi level to the bulk's HSE06 band edges through the electrostatic potential in that middle, with spin–orbit coupling in the valence edge. It and the interface energy are means of the cell's two interfaces. The interface energy is against the bulk semiconductor and the strained contact, whose strain energy is the learned potential's, at the chemical potentials given, which are in the middle of any range that is left free, and against the pure element for any added atoms. That with no reservoir has each cell at the potentials that favour it least, of those that the two crystals allow. A relaxation has settled once its forces are under 0.12 eV/Å and the next step promises under 0.03 eV, or once they are under 0.35 eV/Å and two steps have gained under 0.03 eV.", "check_against_measurements": {"summary": "The calculated electron barriers were compared with 84 published values, for cleanly laid metals and a few silicides on 16 semiconductors, and their difference between two semiconductors under one contact was 0.42 eV off (root mean square), or 0.38 eV without two partly finished cases. Diamond, SiC, GaN and ZnO were then set aside, as their barriers had been 0.6 to 1.2 eV off in separate checks of changing the contact, and on the other eleven it was 0.30 eV off, against 0.58 eV for predicting none, with barriers that were 0.16 eV too low on average, and nearly 0.4 eV on ZnS, ZnTe and CdTe. The difference between two contacts on one III–V crystal was worse than predicting none, and so was that between two nitrides or other such compounds on Si or Ge. On Ge, counting a later comparison, six of the seven contacts that were calculated under 0.35 eV measure 0.49 to 0.60. The ordered alloys, InAs, GaSb, AlSb, AlP, BP, BAs, BeTe, CdSe, the polar faces of CdS, compound contacts on any of these but Si and Ge, hole barriers, interface energies and the effect of changing the face are unchecked.", "properties": {"electron barrier": {"bar": "missed, with an error in a change of 0.42 eV, against a bar of 0.40 and 1.50 for predicting no change, once two partly finished cases are counted", "least_change_taken_as_resolved": "0.45 eV"}}, "failed": {"a barrier's change between two contacts on one III–V crystal": "an error in a change of 0.22 eV, against a bar of 0.40 and 0.17 for predicting no change", "a barrier's change between two nitrides or other such compounds on Si or Ge": "an error in a change of 0.36 eV, against a bar of 0.40 and 0.26 for predicting no change"}}, "notes": ["with one cell, the barrier is that of the arrangement found, and another search could give a different one", "every interface is clean and at 0 K; the search lets the outer 3 to 4 Å of each crystal mix, which for a reactive metal can take up most or all of the contact, as that may be only 11 Å thick", "the search is short and can miss the lowest arrangement, and the barriers have no image lowering or band bending", "the k-mesh is shifted to leave out the zone's centre, so states at a band's very edge aren't sampled; a negative barrier means that the Fermi level lies in the band, and its size is rough", "VASP supplied the band edges' small steps from the k-mesh to the true extrema, and the spin–orbit shift"], "caution": "Some of these results are doubtful; see the notes after them.", "electron_barrier_eV": 0.44, "hole_barrier_eV": 0.9, "hse06_band_gap_eV": 1.34, "interface_energy_J_per_m2": 1.37, "interface_energy_with_no_reservoir_J_per_m2": 1.63, "values_are": "means over the cells", "cells_without_a_result": 0, "barrier_standard_error_eV": 0.14, "barrier_standard_error_is": "from the 0.14 eV by which such a contact's cells usually scatter", "chemical_potentials_against_the_elements_eV": {"In": -0.38, "P": -0.38, "Os": 0.0}, "cells": [{"contact_face": "(10-10)", "contact_strains_percent": [1.7, -3.3], "area_angstrom2": 69.7, "formula": "In32Os66P38", "electron_barrier_eV": 0.44, "hole_barrier_eV": 0.9, "interface_energy_J_per_m2": 1.37, "k_mesh": [4, 4, 1], "largest_force_eV_per_angstrom": 0.052, "relaxation_settled": true, "thickest_mixed_layer_angstrom": 0.0, "contact_atoms": 66, "contact_atoms_over_3.6_angstrom_from_the_semiconductors": 39, "structure_from_the_learned_potential": {"lattice_angstrom": [[8.349, 0.0, 0.0], [0.0, 8.349, 0.0], [-2.01, 2.059, 37.968]], "species": ["Os", "Os", "Os", "Os", "Os", "Os", "Os", "Os", "Os", "Os", "Os", "Os", "Os", "Os", "Os", "Os", "Os", "Os", "P", "P", "P", "P", "P", "In", "In", "In", "In", "P", "P", "P", "P", "In", "In", "In", "In", "P", "P", "P", "P", "In", "In", "In", "In", "P", "P", "P", "P", "In", "In", "In", "In", "P", "P", "P", "P", "In", "In", "In", "In", "P", "P", "P", "P", "In", "In", "In", "In", "P", "P", "P", "P", "In", "In", "In", "In", "P", "P", "P", "P", "In", "In", "In", "In", "P", "P", "P", "P", "P", "Os", "Os", "Os", "Os", "Os", "Os", "Os", "Os", "Os", "Os", "Os", "Os", "Os", "Os", "Os", "Os", "Os", "Os", "Os", "Os", "Os", "Os", "Os", "Os", "Os", "Os", "Os", "Os", "Os", "Os", "Os", "Os", "Os", "Os", "Os", "Os", "Os", "Os", "Os", "Os", "Os", "Os", "Os", "Os", "Os", "Os", "Os", "Os"], "cartesian_positions_angstrom": [[1.394, 1.956, -15.428], [6.953, 1.956, -15.429], [4.173, 1.961, -15.386], [4.174, 6.133, -15.169], [1.399, 6.148, -15.148], [6.95, 6.149, -15.15], [2.782, 3.939, -14.463], [5.564, 3.94, -14.464], [8.347, 3.952, -14.428], [2.778, 8.338, -14.391], [8.348, 8.338, -14.408], [5.57, 8.338, -14.39], [7.011, 1.989, -12.894], [1.331, 1.991, -12.89], [5.562, 6.084, -12.845], [2.788, 6.086, -12.843], [4.177, 1.96, -12.673], [8.348, 6.178, -12.6], [1.358, 4.289, -12.445], [6.992, 4.289, -12.444], [4.175, 4.297, -12.41], [4.175, 7.972, -12.387], [8.347, 0.236, -12.076], [2.475, 2.045, -10.392], [5.87, 2.045, -10.389], [1.827, 6.347, -10.305], [6.51, 6.342, -10.306], [2.099, 4.163, -8.908], [6.25, 4.161, -8.905], [2.095, 0.039, -8.821], [6.253, 0.036, -8.823], [4.174, 4.202, -7.408], [4.173, 8.314, -7.339], [0.0, 4.128, -7.436], [-0.001, 8.388, -7.357], [4.175, 6.242, -5.884], [4.176, 2.096, -5.92], [0.001, 6.244, -5.943], [0.001, 2.102, -5.887], [6.262, 2.087, -4.428], [6.262, 6.262, -4.428], [2.087, 2.087, -4.428], [2.087, 6.262, -4.428], [6.262, 4.174, -2.952], [6.262, 0.0, -2.952], [2.087, 4.174, -2.952], [2.087, 0.0, -2.952], [0.0, 8.349, -1.476], [0.0, 4.174, -1.476], [4.174, 8.349, -1.476], [4.174, 4.174, -1.476], [0.0, 2.087, 0.0], [0.0, 6.262, 0.0], [4.174, 2.087, 0.0], [4.174, 6.262, 0.0], [2.087, 6.262, 1.476], [2.087, 2.087, 1.476], [6.262, 6.262, 1.476], [6.262, 2.087, 1.476], [2.087, 0.0, 2.952], [2.087, 4.174, 2.952], [6.262, 0.0, 2.952], [6.262, 4.174, 2.952], [4.174, 4.174, 4.428], [4.174, 8.349, 4.428], [0.0, 4.174, 4.428], [0.0, 0.0, 4.428], [4.154, 6.258, 5.903], [4.157, 2.09, 5.918], [0.027, 6.258, 5.905], [0.02, 2.089, 5.92], [6.262, 2.134, 7.361], [6.264, 6.27, 7.323], [2.089, 2.097, 7.439], [2.091, 6.202, 7.42], [6.27, 8.362, 8.766], [6.244, 4.223, 8.819], [2.11, 8.31, 8.912], [2.078, 4.154, 8.98], [-0.012, 8.262, 10.349], [4.225, 8.253, 10.386], [8.257, 4.332, 10.454], [4.229, 4.322, 10.482], [6.34, 6.673, 11.771], [5.201, 1.991, 11.877], [7.49, 1.989, 11.886], [2.182, 6.119, 11.98], [2.162, 1.947, 12.017], [4.966, 8.194, 13.087], [7.712, 8.194, 13.095], [4.949, 4.009, 13.138], [7.728, 4.012, 13.141], [2.164, 8.192, 13.192], [2.163, 4.031, 13.203], [0.745, 6.112, 13.959], [3.58, 6.113, 13.962], [0.762, 1.935, 13.989], [3.562, 1.935, 13.989], [6.336, 6.102, 13.998], [6.334, 1.92, 14.044], [3.565, 4.022, 15.524], [0.763, 4.022, 15.526], [3.567, 8.194, 15.53], [0.761, 8.194, 15.531], [6.339, 4.022, 15.547], [6.338, 8.186, 15.562], [2.164, 6.11, 16.301], [2.163, 1.93, 16.323], [7.73, 6.107, 16.353], [4.947, 6.107, 16.356], [7.728, 1.93, 16.364], [4.948, 1.93, 16.364], [4.939, 4.02, 17.923], [4.944, 8.193, 17.942], [2.163, 4.022, 17.9], [2.163, 8.192, 17.926], [7.736, 4.02, 17.923], [7.731, 8.193, 17.942], [3.548, 6.109, 18.729], [3.545, 1.929, 18.732], [0.776, 6.109, 18.729], [0.779, 1.929, 18.732], [6.337, 6.107, 18.726], [6.337, 1.932, 18.734], [3.541, 4.015, 20.299], [3.556, 8.199, 20.332], [0.786, 4.015, 20.299], [0.772, 8.198, 20.332], [6.338, 4.019, 20.293], [6.338, 8.195, 20.321], [2.163, 6.135, 21.111], [2.163, 1.9, 21.162], [7.732, 6.139, 21.101], [7.73, 1.9, 21.117], [4.944, 6.139, 21.101], [4.946, 1.901, 21.116]]}, "structure_relaxed_in_r2scan": {"lattice_angstrom": [[8.349, 0.0, 0.0], [0.0, 8.349, 0.0], [-2.018, 2.043, 37.974]], "species": ["Os", "Os", "Os", "Os", "Os", "Os", "Os", "Os", "Os", "Os", "Os", "Os", "Os", "Os", "Os", "Os", "Os", "Os", "P", "P", "P", "P", "P", "In", "In", "In", "In", "P", "P", "P", "P", "In", "In", "In", "In", "P", "P", "P", "P", "In", "In", "In", "In", "P", "P", "P", "P", "In", "In", "In", "In", "P", "P", "P", "P", "In", "In", "In", "In", "P", "P", "P", "P", "In", "In", "In", "In", "P", "P", "P", "P", "In", "In", "In", "In", "P", "P", "P", "P", "In", "In", "In", "In", "P", "P", "P", "P", "P", "Os", "Os", "Os", "Os", "Os", "Os", "Os", "Os", "Os", "Os", "Os", "Os", "Os", "Os", "Os", "Os", "Os", "Os", "Os", "Os", "Os", "Os", "Os", "Os", "Os", "Os", "Os", "Os", "Os", "Os", "Os", "Os", "Os", "Os", "Os", "Os", "Os", "Os", "Os", "Os", "Os", "Os", "Os", "Os", "Os", "Os", "Os", "Os"], "cartesian_positions_angstrom": [[1.416, 1.971, -15.436], [6.933, 1.971, -15.436], [4.174, 1.973, -15.394], [4.175, 6.163, -15.159], [1.399, 6.176, -15.135], [6.95, 6.176, -15.135], [2.795, 3.948, -14.446], [5.554, 3.947, -14.445], [8.349, 3.972, -14.435], [2.77, 8.362, -14.398], [8.349, 8.405, -14.398], [5.579, 8.362, -14.398], [7.056, 1.965, -12.895], [1.292, 1.966, -12.895], [5.555, 6.087, -12.833], [2.794, 6.087, -12.833], [4.175, 1.985, -12.671], [8.349, 6.152, -12.623], [1.356, 4.277, -12.458], [6.994, 4.277, -12.457], [4.174, 4.283, -12.449], [4.174, 7.995, -12.455], [8.349, 0.198, -12.055], [2.532, 2.039, -10.405], [5.817, 2.039, -10.405], [1.82, 6.328, -10.302], [6.529, 6.328, -10.302], [2.092, 4.148, -8.914], [6.257, 4.148, -8.913], [2.09, 0.042, -8.845], [6.258, 0.042, -8.844], [4.175, 4.199, -7.414], [4.174, 8.31, -7.356], [0.0, 4.12, -7.427], [0.0, 8.386, -7.361], [4.174, 6.242, -5.887], [4.174, 2.094, -5.926], [-0.0, 6.242, -5.943], [-0.0, 2.096, -5.88], [6.262, 2.087, -4.428], [6.262, 6.262, -4.428], [2.087, 2.087, -4.428], [2.087, 6.262, -4.428], [6.262, 4.174, -2.952], [6.262, 0.0, -2.952], [2.087, 4.174, -2.952], [2.087, 0.0, -2.952], [0.0, 8.349, -1.476], [0.0, 4.174, -1.476], [4.174, 8.349, -1.476], [4.174, 4.174, -1.476], [0.0, 2.087, 0.0], [0.0, 6.262, 0.0], [4.174, 2.087, 0.0], [4.174, 6.262, 0.0], [2.087, 6.262, 1.476], [2.087, 2.087, 1.476], [6.262, 6.262, 1.476], [6.262, 2.087, 1.476], [2.087, 0.0, 2.952], [2.087, 4.174, 2.952], [6.262, 0.0, 2.952], [6.262, 4.174, 2.952], [4.174, 4.174, 4.428], [4.174, 8.349, 4.428], [0.0, 4.174, 4.428], [0.0, 0.0, 4.428], [4.168, 6.26, 5.899], [4.166, 2.089, 5.917], [0.022, 6.26, 5.9], [0.019, 2.089, 5.918], [6.267, 2.117, 7.384], [6.27, 6.28, 7.35], [2.094, 2.113, 7.438], [2.097, 6.198, 7.402], [6.271, 8.361, 8.826], [6.272, 4.216, 8.833], [2.11, 8.306, 8.888], [2.103, 4.17, 8.987], [0.021, 8.204, 10.373], [4.19, 8.203, 10.402], [8.289, 4.376, 10.471], [4.264, 4.368, 10.486], [6.318, 6.678, 11.773], [5.197, 1.988, 11.863], [7.47, 1.988, 11.864], [2.15, 6.111, 11.99], [2.151, 1.942, 12.003], [4.962, 8.199, 13.087], [7.696, 8.198, 13.086], [4.936, 4.004, 13.119], [7.723, 4.004, 13.12], [2.155, 8.182, 13.149], [2.155, 4.04, 13.171], [0.745, 6.113, 13.978], [3.564, 6.113, 13.978], [0.774, 1.935, 13.983], [3.535, 1.935, 13.983], [6.329, 6.096, 14.003], [6.328, 1.929, 14.032], [3.554, 4.022, 15.512], [0.758, 4.022, 15.512], [3.56, 8.192, 15.512], [0.75, 8.191, 15.512], [6.33, 4.02, 15.54], [6.33, 8.191, 15.556], [2.156, 6.114, 16.31], [2.155, 1.926, 16.312], [7.727, 6.11, 16.345], [4.932, 6.11, 16.344], [7.725, 1.93, 16.352], [4.936, 1.93, 16.351], [4.932, 4.025, 17.916], [4.937, 8.193, 17.942], [2.156, 4.013, 17.895], [2.156, 8.196, 17.922], [7.728, 4.025, 17.916], [7.723, 8.193, 17.943], [3.544, 6.11, 18.731], [3.54, 1.93, 18.742], [0.768, 6.11, 18.73], [0.772, 1.93, 18.742], [6.331, 6.106, 18.73], [6.33, 1.934, 18.741], [3.534, 4.019, 20.292], [3.552, 8.195, 20.327], [0.778, 4.019, 20.292], [0.761, 8.195, 20.327], [6.331, 4.014, 20.29], [6.331, 8.195, 20.313], [2.156, 6.141, 21.107], [2.156, 1.897, 21.144], [7.72, 6.143, 21.118], [7.723, 1.896, 21.124], [4.942, 6.143, 21.117], [4.939, 1.896, 21.124]]}}], "notes_on_the_results": {"notes": ["in cell 1 the two interfaces together are rich in the semiconductor's anions, as the search could choose among a face's endings and add atoms; a real contact with fewer to draw on could have another barrier", "the search could add or remove atoms at the chemical potentials given, as if from a reservoir, and the interface energy includes what that gained; had the two crystals been their only source, with pure elements left over, the same cells would give 1.63 J/m², or less if those elements reacted in turn"]}, "run_times": ["structure search with the learned potential PET-MAD, 4 runs (136 to 241 atoms): 1,039 to 1,558 s each on 16 vCPUs (AMD EPYC).", "r²SCAN relaxation in our DFT code (136 atoms): 164 s on 16 vCPUs (AMD EPYC).", "r²SCAN single point in our DFT code (136 atoms): 690 s on 16 vCPUs (AMD EPYC)."]}